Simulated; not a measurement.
{"step": "Al(CH3)2* + TiF4* → Al(CH3)2F* + TiF3*", "face": "Al₃Ti(110)", "about": "Part of a network of reactions for the thermal atomic layer deposition of Al3Ti on itself. The slab was cut from the crystal at rev-vdW-DF2's lattice (a = 3.833, c = 8.610 Å), and is 8.1 Å thick, with its lowest 57% of atoms held and Al outermost. In rev-vdW-DF2 it had the lowest surface energy of 23 endings of 9 low-index faces that aren't polar, each in its smallest cell, at chemical potentials midway between those of the film's equilibria with its two neighbouring solids. In rev-vdW-DF2's tests of this slab with Cl, CO and an adatom, a finer k-mesh than the energies' moved an energy of adsorption by up to 0.03 eV (1.9%), a wider cell (where the site was the same) by 0.007 eV (0.5%), and more held layers by 0.07 eV (4.5%), where the percentages are of those energies' mean size.", "method": "Plane-wave PAW DFT in our DFT code. rev-vdW-DF2 made the structures and vibrations, from starts that learned potentials proposed, and r²SCAN+rVV10, optB88-vdW and RPBE are single points on those structures. optB88-vdW is close kin to rev-vdW-DF2, so their agreement shows little, and RPBE has no dispersion, so it binds large fragments too weakly. A star marks what is adsorbed. Each fragment is alone in its cell on a clean face, where a film that grows is crowded and rough. Energies are electronic, with no zero-point energy unless they say so. The slab is Al66Ti18, with its lowest 48 atoms held, in a cell of 1.40 nm² by 25 Å, with a dipole correction. Its k-mesh is 2×2 shifted for structures and 3×3 shifted for energies, which are extrapolated from a Gaussian smearing of 0.2 eV. Each energy had a search for lower electronic states. rev-vdW-DF2's also tested for a magnet, and the other methods have spin only where it found one. Wavenumbers are with the slab held still, so by the reduced mass the stretch of a bond to one of its atoms is too low, by up to about half where that atom is much the lighter. Reactants and products are each at their lowest found, and apart, from runs that aren't among those timed here. For a metal complex that any cycle doses, a whole silane, H2, O2, O3 and N2O, that is only among the forms in which it lands from the gas. Atoms count as bonded within 1.22 times the sum of their covalent radii plus 0.1 Å, and hollows of different stacking aren't told apart.", "search": "The learned potential PET-MAD began 18 scans and 40 guesses with the bonds half made, and refined the lowest, which it also tried at 24 other places. Another learned potential climbed from 32 copies of the lowest tops. DFT tried 4 of the lowest paths, and a lower one may exist. Moves between sites and conformers are taken to be faster than the step. One calculator jumped between all these structures, which is the likely cause of any warning on its trajectory's energy.", "known_errors": ["Against 15 barriers of small molecules on Ru, Rh, Ir and NiAl, derived from measurements (three are those of functionals that match molecular beams, one of them RPBE), the mean absolute error was 0.41 eV (46% of the mean size) in rev-vdW-DF2, 0.50 (55%) in r²SCAN+rVV10, 0.35 (39%) in optB88-vdW and 0.16 (18%) in RPBE. On average rev-vdW-DF2 put the 7 from the gas 0.56 eV (77%) too low, the 5 splittings on the surface 0.29 eV (31%) too low and the 3 recombinations 0.28 eV (22%) too high. In rev-vdW-DF2, 29 differences between them of over 0.2 eV (0.87 on average) were 58% off, and 86% had the right sign. So rev-vdW-DF2 missed our pass mark (0.2 eV and 25%, with differences under 50% off and 85% right in sign). RPBE met it. Trends between faces are barely tested. No measured case had a halogen, a precursor or a large ligand, or was on Mo or a silicide.", "In all 26 whole reactions that were checked against tabulated enthalpies (of metal halides, carbonyls and RuO₄), all four methods put the way from the gaseous precursor to the film too far uphill, by a mean 1.6 to 1.9 eV a molecule (47% to 57% of the mean size). Their spread doesn't show this error, and how it's shared among the steps is unknown.", "A random 162 steps were searched again on PET-MAD alone, about three times as hard and from another seed. In rev-vdW-DF2 its top was over 0.1 eV lower (about 14% of a typical barrier) in 24, and that much higher in 11. Only 10 of the lower ones were converged saddles that lead to the products, and those were at most 0.5 eV lower.", "As a test of the program alone, VASP made r²SCAN+rVV10 single points on the same structures for 1099 steps of smaller fragments without spin. Its barriers differed from our DFT code's by a mean 0.004 eV (0.6% of their mean size), and by at most 0.03."], "outcome": "The top is a saddle that was converged on DFT's forces, with a negative curvature along its mode. DFT relaxations from its two sides gave the structures before and after it. Those could stop at 0.05 eV/Å, so either may be a shelf and no true minimum.", "top_above_the_reactants_eV": {"rev-vdW-DF2": 0.63, "r²SCAN+rVV10": 0.69, "optB88-vdW": 0.63, "RPBE": 0.64, "range": "0.06 eV, 9% of their mean size (0.06 eV without RPBE)"}, "reaction_energy_eV": {"rev-vdW-DF2": 0.45, "r²SCAN+rVV10": 0.33, "optB88-vdW": 0.46, "RPBE": 0.42, "range": "0.13 eV, 31% of their mean size (0.13 eV without RPBE)", "signs": "agree"}, "rates": {"about": "By transition-state theory, at kT/h over the highest in free energy of the top and the two sides, with no tunnelling, diffusion or count of equivalent paths. Where two fragments meet, a constant is per site, and is to be multiplied by both coverages. The adsorbate's atoms vibrate harmonically on a rigid slab, with imaginary modes and those under 50 cm⁻¹ raised to that, which understates the entropy of what is loosely bound.", "°C": [200, 300, 400], "forward": {"rev-vdW-DF2_zero_point_change_to_the_top_eV": -0.02, "rev-vdW-DF2_prefactor_over_the_top_at_300_°C_per_s": "3.4e+12", "log10_rate_constant_per_s": {"rev-vdW-DF2": [6.0, 7.2, 8.0], "r²SCAN+rVV10": [5.4, 6.7, 7.6], "optB88-vdW": [6.1, 7.2, 8.0], "RPBE": [5.9, 7.1, 7.9], "range": [0.7, 0.5, 0.4], "range_without_RPBE": [0.7, 0.5, 0.4]}}, "backward": {"rev-vdW-DF2_zero_point_change_to_the_top_eV": -0.01, "rev-vdW-DF2_prefactor_over_the_top_at_300_°C_per_s": "2.5e+12", "log10_rate_constant_per_s": {"rev-vdW-DF2": [10.6, 10.9, 11.1], "r²SCAN+rVV10": [8.7, 9.4, 9.8], "optB88-vdW": [10.7, 11.0, 11.2], "RPBE": [10.2, 10.6, 10.8], "range": [2.0, 1.6, 1.4], "range_without_RPBE": [2.0, 1.6, 1.4]}}}, "in_rev-vdW-DF2": {"apart": {"Al(CH3)2*": "Al to 4 Al and 1 Ti", "TiF4*": "Ti to 4 Al and 1 Ti; F to 1 Al (×4)", "Al(CH3)2F*": "Al to 4 Al and 1 Ti; C to 1 Al; F to 1 Al", "TiF3*": "Ti to 4 Al and 1 Ti; F to 1 Al (×3)"}, "along_the_path": {"before": {"eV_against_the_top_on_the_structures_mesh": -0.63, "parting_Ti10–F14_Å": 2.0, "forming_Al1–F14_Å": 3.37, "bonded": "Al to 4 Al and 1 Ti; Ti to 4 Al and 1 Ti; F to 1 Al (×4)"}, "top": {"eV_against_the_top_on_the_structures_mesh": 0.0, "parting_Ti10–F14_Å": 3.24, "forming_Al1–F14_Å": 1.92, "bonded": "Al to 2 Al and 1 Ti; Ti to 4 Al and 1 Ti; F to 1 Al (×4)"}, "after": {"eV_against_the_top_on_the_structures_mesh": -0.07, "parting_Ti10–F14_Å": 3.49, "forming_Al1–F14_Å": 1.88, "bonded": "Al to 4 Al and 1 Ti; C to 1 Al; Ti to 4 Al and 1 Ti; F to 1 Al (×4)"}}, "at_the_top": {"bonds_to_the_slab_Å": {"Al1–Al(s)": [2.84, 2.89], "Al1–Ti(s)": [3.0], "Ti10–Ti(s)": [2.58], "Ti10–Al(s)": [2.8, 2.85, 2.87, 3.07], "F11–Al(s)": [1.88], "F12–Al(s)": [1.91], "F13–Al(s)": [1.92], "F14–Al(s)": [1.88]}, "own_bonds_Å": {"Al1–C2": 2.03, "Al1–C6": 1.98, "Ti10–F11": 1.97, "Ti10–F12": 1.97, "Ti10–F13": 1.96, "Al1–F14": 1.92}, "bader_charge_e": -2.03, "bader_charges_e": {"Al1": 1.8, "C2": -0.75, "C6": -0.7, "Ti10": 1.19, "F11": -0.84, "F12": -0.84, "F13": -0.84, "F14": -0.97}, "work_function_eV": {"clean": 4.3, "with_it": 4.4}, "d_band_centre_of_the_bonded_atoms_when_clean_eV": 1.23, "largest_move_of_a_slab_atom_Å": 0.12, "wavenumbers_cm-1": "24 73 83 95 99 112 120 131 137 146 150 170 185 195 199 217 265 275 312 319 374 432 434 493 508 544 584 619 648 682 1170 1178 1384 1389 1392 1399 2887 2905 2953 2973 2984 2990", "structure_Å": "Al1 0.00 0.00 1.69; C2 1.38 1.17 2.62; H3 2.43 0.89 2.43; H4 1.32 2.27 2.64; H5 1.15 0.86 3.66; C6 -1.58 -0.17 2.87; H7 -1.85 0.83 3.28; H8 -1.32 -0.81 3.74; H9 -2.49 -0.58 2.41; Ti10 2.53 -4.44 1.34; F11 3.78 -5.90 1.82; F12 3.56 -2.85 1.86; F13 1.10 -5.69 1.84; F14 0.94 -1.66 1.84; Ti(s) -0.33 -0.04 -1.29; Al(s) 1.04 2.06 0.04; Al(s) 0.98 -2.14 0.02; Ti(s) 2.39 -4.34 -1.24; Al(s) 0.97 -6.47 0.09; Al(s) 3.80 -2.19 0.09; Al(s) 3.83 -6.56 0.06"}}, "doubts": ["Some of these results are doubtful; see the notes after them."], "notes_on_the_results": {"doubts": ["TiF3* has a moment in r²SCAN+rVV10 that differs from rev-vdW-DF2's by over 2 μB, so that energy may include the slab's own magnetism.", "On a rigid slab the saddle has no imaginary mode, so its lowest one is left out of the rates."]}, "run_times": ["a search for a fragment's poses with the learned potential PET-MAD (93 atoms): 332 s on 16 vCPUs (AMD EPYC).", "a search for a step's saddles with the learned potential PET-MAD (98 atoms): 1,681 s on 16 vCPUs (AMD EPYC).", "rev-vdW-DF2 search for a saddle and its ends in our DFT code, with the learned potential PET-MAD choosing the steps, 2 runs (98 atoms): 348 to 1,593 s each on 16 vCPUs (AMD EPYC, Intel Xeon).", "rev-vdW-DF2 relaxation of a slab in our DFT code (84 atoms): 22 s on 16 vCPUs (AMD EPYC).", "rev-vdW-DF2 single point on a slab in our DFT code, with a search for lower electronic states, 3 runs (84 to 98 atoms): 16 to 228 s each on 16 vCPUs (AMD EPYC).", "r²SCAN+rVV10 single point on a slab in our DFT code, with a search for lower electronic states, 2 runs (84 to 98 atoms): 87 to 133 s each on 16 vCPUs (AMD EPYC).", "optB88-vdW single point on a slab in our DFT code, with a search for lower electronic states, 2 runs (84 to 98 atoms): 23 to 169 s each on 16 vCPUs (AMD EPYC, Intel Xeon).", "RPBE single point on a slab in our DFT code, with a search for lower electronic states, 2 runs (84 to 98 atoms): 21 to 47 s each on 16 vCPUs (AMD EPYC).", "searches for saddles and their ends with a learned potential, and not DFT (98 atoms): 51 s on one shared H100.", "rev-vdW-DF2 force constants of an adsorbate by finite differences in our DFT code, 3 runs (98 atoms): 294 to 417 s each on 16 vCPUs (AMD EPYC)."]}